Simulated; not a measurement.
{"formula": "Y2NiZn", "space_group": "Amm2", "property": "orbital make-up of the electronic states", "method": {"name": "r²SCAN, with Löwdin's projections of the states", "program": "our DFT code", "known_error": "In our tests on 61 crystals, our DFT code and VASP agreed within 0.05 eV on a centre and 1 point on a share nine times in ten, but another choice of orbitals often changes a share by 10 to 60% of itself, and typically moves a centre by 0.1 eV, or by 0.3 for an early metal's d and 0.7 for a metal's p."}, "notes": ["Our DFT code projects the states on free atoms' orbitals, made orthogonal by Löwdin's method, and our own script averages over energy, so counts and shares are approximate.", "A shell's centre is the mean energy of the middle 80% of its filled states, over all its element's atoms, and its marks are the means around their 10% and 90% points. Its count includes its share of the bonds, so a formally empty shell has one too.", "In our tests against measurement (in arXiv:1505.05245 and arXiv:2007.11150), r²SCAN put the d states of Zn and Cd 1.6 to 3.2 eV too high.", "Energies are from the Fermi level, and states are counted down to −12 eV, or −17 for Y 4d and Zn 3d. A shell may have gaps between its marks, so its centre is a mean and needn't be a level. Weight in a distant band can pull a mark far out, and the centre too.", "Densities of states are of both spins, and are converged to about 5%, except beside narrow peaks and in dips. Those at the Fermi level are averaged over about 0.1 eV, so beside a steep edge they take in its tail.", "The rest of the states lies in shells that aren't named, such as most elements' outer s, or in no orbital, as between the atoms. Most metals' empty p shells aren't projected on, so their neighbours' counts and shares take in part of that weight.", "The d shell of Y is wide enough to take in part of the neighbours' states, so its weight in the filled states and at the Fermi level can be too high."], "values": {"filled_shells": {"Y 4d": {"electrons_per_atom": 2.3, "centre_eV": -1.71, "lower_mark_eV": -4.3, "upper_mark_eV": -0.2}, "Ni 3d": {"electrons_per_atom": 8.9, "centre_eV": -1.82, "lower_mark_eV": -2.3, "upper_mark_eV": -1.2}, "Zn 3d": {"electrons_per_atom": 9.9, "centre_eV": -7.44, "lower_mark_eV": -7.5, "upper_mark_eV": -7.4}}, "states_at_the_fermi_level_per_eV_per_atom": 0.85, "mean_states_per_eV_per_atom_in_ranges_from_the_fermi_level": {"−1.5 to 0 eV": 0.74, "−0.3 to 0 eV": 0.76, "0 to 0.3 eV": 0.83, "0 to 1.5 eV": 0.95}, "shares_at_the_fermi_level_percent": {"Y 4d": 63, "Ni 3d": 9, "the rest": 27}, "states_at_the_fermi_level_per_eV_per_atom_of_its_element": {"Y 4d": 1.08, "Ni 3d": 0.31, "Zn 3d": 0.01}}, "structure": {"cell": {"a": 4.385, "b": 3.765, "c": 10.542}, "sites": [["Y", "2a", 0, 0, 0], ["Y", "2b", 0.5, 0, 0.2782], ["Ni", "2a", 0, 0, 0.701], ["Zn", "2b", 0.5, 0, 0.5683]], "relaxed_in": "r²SCAN", "starting_structure": "a calculated one from the Alexandria database"}, "ground_state": {"method": "r²SCAN", "program": "our DFT code", "energy_above_hull_meV_per_atom": 38, "magnetic_order": "none"}, "notes_on_the_results": {"notes": ["Within 1.5 eV of the Fermi level the density of states, per eV and atom and averaged over about 0.1 eV, is highest (1.31) at the lower end of that range. Within 1.5 eV of the Fermi level it is lowest (0.67) at −0.40 eV.", "The remaining notes are on the crystal's structure and ground state.", "Another structure of this formula, one from Alexandria in space group P2_1/m, lies 9 meV per atom below the crystal."]}, "run_times": {"this_property": ["Our DFT code, r²SCAN single point with density of states (4 atoms, 800 k-points, 5,415-point k-mesh for the density of states): 41 s on 16 vCPUs (Intel Xeon)."]}}